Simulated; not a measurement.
{"formula": "LaMgIrO6", "space_group": "P312", "property": "orbital make-up of the electronic states", "method": {"name": "r²SCAN, with Löwdin's projections of the states", "program": "our DFT code", "known_error": "In our tests on 61 crystals, our DFT code and VASP agreed within 0.05 eV on a centre and 1 point on a share nine times in ten, but another choice of orbitals often changes a share by 10 to 60% of itself, and typically moves a centre by 0.1 eV, or by 0.3 for an early metal's d and 0.7 for a metal's p."}, "notes": ["Our DFT code projects the states on free atoms' orbitals, made orthogonal by Löwdin's method, and our own script averages over energy, so counts and shares are approximate.", "A shell's centre is the mean energy of the middle 80% of its filled states, over all its element's atoms, and its marks are the means around their 10% and 90% points. Its count includes its share of the bonds, so a formally empty shell has one too.", "What a shell has below the lowest energy that is counted, as in the 2s bands of N, O and F, is left out, so its count can be short.", "Energies are from the Fermi level, and states are counted down to −12 eV. A shell may have gaps between its marks, so its centre is a mean and needn't be a level. Weight in a distant band can pull a mark far out, and the centre too.", "Densities of states are of both spins, and are converged to about 5%, except beside narrow peaks and in dips. Those at the Fermi level are averaged over about 0.1 eV, so beside a steep edge they take in its tail.", "The rest of the states lies in shells that aren't named, such as most elements' outer s, or in no orbital, as between the atoms. Most metals' empty p shells aren't projected on, so their neighbours' counts and shares take in part of that weight.", "The d shell of La is wide enough to take in part of the neighbours' states, so its weight in the filled states and at the Fermi level can be too high.", "The f shell of La is empty in the free atom, so its count is mixed in from other states, and its weight in the filled states and at the Fermi level depends much on the projection.", "These states are calculated without spin–orbit coupling, which would split Ir 5d.", "The remaining notes are on the crystal's structure and ground state.", "Without a U, r²SCAN can turn an insulating oxide or halide with moments into a metal.", "The magnetic orders were compared without spin–orbit coupling, which is strong on Ir, and can change which is lowest.", "r²SCAN can give a metal moments that are too large, or that the real one lacks, and can choose the wrong order."], "caution": "The crystal's structure or ground state is in some doubt; see the notes after the results.", "structure": {"cell": {"a": 5.208, "c": 5.134}, "sites": [["La", "1a", 0, 0, 0], ["Mg", "1d", "1/3", "2/3", 0.5], ["Ir", "1f", "2/3", "1/3", 0.5], ["O", "6l", 0.3792, 0.0237, 0.7096]], "relaxed_in": "r²SCAN", "starting_structure": "a calculated one from the Alexandria database"}, "values": {"filled_shells": {"La 5d": {"electrons_per_atom": 1.0, "centre_eV": -3.26, "lower_mark_eV": -6.4, "upper_mark_eV": -1.0}, "La 4f": {"electrons_per_atom": 0.2, "centre_eV": -2.19, "lower_mark_eV": -5.0, "upper_mark_eV": -0.8}, "Ir 5d": {"electrons_per_atom": 5.8, "centre_eV": -5.73, "lower_mark_eV": -6.7, "upper_mark_eV": -1.0}, "O 2p": {"electrons_per_atom": 4.8, "centre_eV": -2.75, "lower_mark_eV": -6.1, "upper_mark_eV": -1.0}}, "states_at_the_fermi_level_per_eV_per_atom": 0.42, "mean_states_per_eV_per_atom_in_ranges_from_the_fermi_level": {"−1.5 to 0 eV": 0.57, "−0.3 to 0 eV": 0.46, "0 to 0.3 eV": 0.37, "0 to 1.5 eV": 0.3}, "shares_at_the_fermi_level_percent": {"O 2p": 61, "Ir 5d": 33, "La 5d": 2, "La 4f": 1, "the rest": 3}, "states_at_the_fermi_level_per_eV_per_atom_of_its_element": {"La 5d": 0.065, "La 4f": 0.047, "Ir 5d": 1.27, "O 2p": 0.39}}, "ground_state": {"method": "r²SCAN", "program": "our DFT code", "energy_above_hull_meV_per_atom": 76, "magnetic_order": "ferromagnetic"}, "notes_on_the_results": {"notes": ["Within 1.5 eV of the Fermi level the density of states, per eV and atom and averaged over about 0.1 eV, is highest (1.28) at the lower end of that range. Within 1.5 eV of the Fermi level it is lowest (0.000) at the upper end of that range.", "The remaining notes are on the crystal's structure and ground state.", "The Ir ions lie on a symmetry axis and, by a rough count from the net moment, may have their d level partly filled. Uniform strains that split it led to no clearly lower state, but no run started from a Jahn–Teller distortion that alternates from ion to ion. So r²SCAN could have missed a gap that needs such a distortion, or an order of the orbitals or charges."]}, "run_times": {"this_property": ["Our DFT code, r²SCAN single point with density of states (9 atoms, 448 k-points, 2,925-point k-mesh for the density of states, spin-polarised): 46 s on 16 vCPUs (AMD EPYC)."]}}